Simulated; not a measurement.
{"formula": "LaCuMgSe3", "space_group": "P2_1/m", "property": "dielectric response", "method": {"name": "r²SCAN perturbation theory, at 0 K", "program": "dft", "known_error": "In our tests against measurements, in r²SCAN, electronic permittivities over 5, in transition metals' compounds, were typically 16% too high (12 crystals), and static ones under 20 in those compounds were 13% off (10, mostly measured at room temperature)."}, "notes": ["In our tests on crystals that have gaps under 1.5 eV and no Pb or Bi, the electronic permittivity was up to 40% off.", "Our six compounds of Cu had electronic permittivities 15 to 38% too high.", "The indices and the reflectance, at normal incidence, hold well below the gap and above the vibrations, and the polarisability is by Clausius and Mossotti's relation. A single permittivity is a mean over directions, and the single index and the reflectance follow from the mean electronic permittivity. The principal indices are listed lowest first, and the birefringence is their spread.", "Tensors have x along a and y in the plane of a and b, and a Born tensor is that of the atom at its site's listed position, with a row for each direction of the field. An element's sites are numbered in the structure's order.", "The listed frequencies are harmonic, at Γ and transverse, with each degenerate set given once. Stability away from Γ wasn't calculated.", "The remaining notes are on the crystal's structure and ground state.", "r²SCAN puts Cu's and Ag's filled d levels too high, so such a compound's gap is typically 0.6 to 1.1 eV too narrow, and can close."], "caution": "Some of these results are doubtful; see the notes after them.", "values": {"static_permittivity": 17.5, "electronic_permittivity": 7.51, "ionic_permittivity": 10.0, "refractive_index": 2.74, "principal_refractive_indices": [2.588, 2.797, 2.831], "birefringence": 0.243, "reflectance_below_the_gap": 0.217, "electronic_polarisability_Å3_per_formula_unit": 22.6, "static_permittivity_tensor": [[17.0, 0, -1.8], [0, 19.6, 0], [-1.8, 0, 16.0]], "electronic_permittivity_tensor": [[7.01, 0, -0.51], [0, 8.01, 0], [-0.51, 0, 7.51]], "born_charges_e": [{"site": "La", "mean": 4.2, "tensor": [[3.77, 0, -0.86], [0, 4.8, 0], [-0.62, 0, 4.02]]}, {"site": "Cu", "mean": 0.62, "tensor": [[0.47, 0, 0.13], [0, 0.88, 0], [0.13, 0, 0.51]]}, {"site": "Mg", "mean": 2.57, "tensor": [[2.73, 0, 0.15], [0, 2.49, 0], [0.23, 0, 2.48]]}, {"site": "Se1", "mean": -2.5, "tensor": [[-2.27, 0, -0.18], [0, -2.6, 0], [-0.15, 0, -2.64]]}, {"site": "Se2", "mean": -2.64, "tensor": [[-3.2, 0, 0.51], [0, -2.93, 0], [0.3, 0, -1.8]]}, {"site": "Se3", "mean": -2.24, "tensor": [[-1.51, 0, 0.24], [0, -2.63, 0], [0.1, 0, -2.57]]}], "infrared_active_frequencies_cm-1": [55, 67, 95, 107, 109, 116, 124, 136, 148, 159, 173, 180, 186, 216, 243], "permittivity_that_each_adds": [0.36, 0.04, 0.02, 1.15, 0.65, 0.95, 0.46, 1.53, 1.27, 0.07, 0.66, 1.76, 0.07, 0.61, 0.41], "other_optical_frequencies_cm-1": [61, 64, 76, 95, 101, 113, 115, 122, 127, 139, 157, 172, 175, 183, 184, 187, 210, 247], "highest_polar_longitudinal_frequency_cm-1": 271}, "structure": {"cell": {"a": 8.068, "b": 4.011, "c": 8.76, "beta": 103.18}, "sites": [["La", "2e", 0.1872, 0.25, 0.2431], ["Cu", "2e", 0.0754, 0.25, 0.577], ["Mg", "2e", 0.6607, 0.25, 0.1537], ["Se", "2e", 0.1022, 0.25, 0.8629], ["Se", "2e", 0.5688, 0.25, 0.8414], ["Se", "2e", 0.7611, 0.25, 0.478]], "relaxed_in": "r²SCAN", "starting_structure": "a calculated one from the Alexandria database"}, "ground_state": {"method": "r²SCAN", "program": "dft", "energy_above_hull_meV_per_atom": 12, "magnetic_order": "none"}, "notes_on_the_results": {"notes": ["The k-mesh may be coarse for the vibrations. It wasn't refined further, since a small error in their forces would change the static permittivity by under 4%.", "The least direct gap is only 1.03 eV in r²SCAN, whose gaps are usually too narrow, so the electronic permittivity and the figures that grow with it may be too large. In our tests r²SCAN's ε∞ was 7% above measurement in GaAs, but 29% in Cu₂O, whose band edge has d states.", "Of the 10.0 that the ions add to the mean permittivity, 1.76 comes from the vibration at 180 cm⁻¹ (kinetic energy 72% Mg and 26% Se), 1.53 from that at 136 cm⁻¹ (57% Se, 22% Cu and 21% La) and 1.27 from that at 148 cm⁻¹ (67% Se and 25% La). The lowest vibration that adds 0.1 or more is at 55 cm⁻¹ (45% Se, 35% Cu and 18% La), and adds 0.36. The polar vibrations' mean frequency, weighted by what each adds and taken over inverse squares, is 126 cm⁻¹.", "The lowest optical vibration's kinetic energy is 45% Se, 35% Cu and 18% La, and the highest one's 90% Mg.", "The structure's symmetry forbids piezoelectricity."]}, "run_times": {"this_property": ["r²SCAN DFPT Γ-point phonons, permittivity and Born charges with their ground state (12 atoms, 80 k-points, further k-points of its own for the field's response): 3.2 min on 16 vCPUs (Intel Xeon)."]}}